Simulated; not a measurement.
{"formula": "Y2AsTe", "space_group": "P6_3/mmc", "property": "relaxed structure and formation energy", "method": {"name": "r²SCAN+rVV10", "program": "dft", "known_error": "On compounds with a large volume per atom in our tests, it missed measured formation enthalpies by 0.06 eV per atom and volumes by 1.7% on average. Its competing phases and elements may have used any of our builds. Put on one zero, their energies agreed within 0.13 meV per atom in nine of ten, but about one magnetic run in fifty ended in another state."}, "notes": ["A learned potential took the relaxation's first steps, and DFT finished it. No distortion of lower symmetry was looked for, except any that an order of spins or orbitals brings, so the crystal may be unstable against one.", "The values with spin–orbit coupling rest on a further run, with no atom moved. All the others leave it out.", "The hull is built from a list of measured and predicted phases of these elements, in the same method. Most of those were relaxed by a learned potential and then loosely by DFT, which in a few left the potential's cell as it was.", "In our tests the cohesive energies of 22 transition metals missed by 0.4 eV per atom on average, and a compound carries its elements' errors in proportion.", "The states at the Fermi level are averaged over about 0.1 eV.", "The formation energy is relative to hcp Y (ferromagnetic in r²SCAN+rVV10, unlike the real metal; the moments lower that metal by about 40 meV per Y atom), grey As and trigonal Te."], "caution": "Some of these results are doubtful; see the notes after them.", "structure": {"cell": {"a": 4.166, "c": 14.221}, "sites": [["Y", "4f", "1/3", "2/3", 0.6081], ["As", "2a", 0, 0, 0], ["Te", "2c", "1/3", "2/3", 0.25]], "relaxed_in": "r²SCAN+rVV10", "before_relaxation": {"source": "a guess, made by putting other elements into another crystal's structure, and relaxing or resizing it with learned potentials", "space_group": "P6_3/mmc", "cell": {"a": 4.202, "c": 14.201}, "sites": [["Y", "4f", "1/3", "2/3", 0.6071], ["As", "2a", 0, 0, 0], ["Te", "2c", "1/3", "2/3", 0.25]]}}, "values": {"formation_energy_eV_per_atom": -1.787, "energy_above_hull_meV_per_atom": 0, "cohesive_energy_eV_per_atom": 5.35, "band_gap_eV": 0.0, "states_at_fermi_level_per_eV_per_atom": 0.44, "unenhanced_sommerfeld_coefficient_mJ_per_K2_per_mol_of_atoms": 1.05, "density_g_per_cm3": 5.91, "volume_Å3_per_atom": 26.72, "magnetic_order": "none", "formation_energy_with_spin_orbit_eV_per_atom": -1.783, "band_gap_with_spin_orbit_eV": 0.0, "states_at_fermi_level_with_spin_orbit_per_eV_per_atom": 0.44, "dimensions_of_bonding": 3, "is_polar": false, "nearest_neighbours_Å": {"Y–As": 2.85, "Y–Te": 3.14}, "neighbours": {"Y": "3 As at 2.85 Å and 3 Te at 3.14 Å [YAs₃Te₃ octahedron, angles 83 to 94°]", "As": "6 Y at 2.85 Å", "Te": "6 Y at 3.14 Å"}, "shortest_distances_of_other_pairs_Å": {"Y–Y": 3.9}, "lowest_mixture_of_other_formulas": [{"formula": "Y3AsTe2", "space_group": "C2/m", "share_of_atoms": 0.5, "formation_energy_eV_per_atom": -1.705, "structure_is_from": "Alexandria"}, {"formula": "Y3As2Te", "space_group": "P-3m1", "share_of_atoms": 0.5, "formation_energy_eV_per_atom": -1.81, "structure_is_from": "OQMD"}], "energy_above_that_mixture_meV_per_atom": -30}, "notes_on_the_results": {"notes": ["Through its 3 As and 3 Te, Y shares a face with 1 Y, edges with 9 Y, and corners with 9 Y (Y–As/Te–Y 135 to 180°).", "Learned potentials relaxed some other structures of this formula and put them higher, and DFT didn't calculate them, so one may still be lower. The nearest is in space group R-3m, and is estimated to lie about 15 meV per atom higher.", "The relaxed crystal is itself among the listed phases, one built by analogy with a form of Tm₂AsTe.", "No lower state came from starting with parallel spins."]}, "run_times": {"relaxation_and_ground_state": ["The learned potential PET-MAD, first guess at the structure, which DFT may not use (8 atoms): 12 s on 4 vCPUs (AMD EPYC).", "r²SCAN+rVV10 single point, 5 runs (8 atoms): from 9 s (243 k-points, spin-polarised, light settings) to 23 s (576 k-points) on 4 vCPUs (AMD EPYC), summing to 83 s.", "r²SCAN+rVV10 relaxation (8 atoms, 243 k-points, 4 steps): 8 s on 16 vCPUs (AMD EPYC).", "r²SCAN+rVV10 single point with band energies (8 atoms, 300 k-points, bands at 108 k-points): 8 s on 16 vCPUs (AMD EPYC).", "r²SCAN+rVV10 single point with density of states (8 atoms, 98 k-points, 784-point k-mesh for the density of states): 17 s on 4 vCPUs (AMD EPYC).", "r²SCAN+rVV10+SOC single point with density of states (8 atoms, 98 k-points, 784-point k-mesh for the density of states): 19 s on 16 vCPUs (AMD EPYC).", "Together these used 17 vCPU-minutes."]}}